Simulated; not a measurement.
{"material": "amorphous Si₆₄Na₂₇P₉ oxide", "nominal_atomic_percent": {"Na": 10.23, "O": 62.12, "P": 3.41, "Si": 24.24}, "how_its_cells_were_made": "The learned potential PET-MAD-S 1.6 cooled 6 melts of about 100 atoms (starting temperature 4000 to 4500 K) at 87 to 99 K/ps, with its pressure corrected to DFT's, to 45% of their starting temperature, and then to 300 K in a few ps. VASP, in r²SCAN+rVV10 without spin, then relaxed each glass's atoms and volume at 0 K. Springs kept the hot anions from pairing. So fast a quench leaves more disorder than a real glass has, and the composition may really crystallise or unmix.", "cell": "Number 1 of 6. One cell's values scatter about the glass's.", "atoms_in_the_cell": {"Na": 10, "O": 63, "P": 4, "Si": 24}, "structure": {"method": "A learned potential's quench, last relaxed in r²SCAN+rVV10 by our DFT code.", "cubic_cell_side_angstrom": 11.343, "positions_angstrom": {"Na": [[1.11, 2.22, 7.16], [3.44, 4.17, 2.6], [4.06, 6.75, 6.87], [4.27, 2.87, 5.24], [8.22, 10.46, 2.61], [8.52, 2.09, 3.8], [2.82, 4.21, 8.97], [9.6, 5.1, 5.66], [10.65, 7.82, 4.63], [2.93, 1.09, 9.71]], "O": [[5.27, 2.87, 3.12], [4.89, 9.01, 2.2], [1.43, 10.81, 2.17], [7.51, 3.03, 1.88], [3.24, 10.52, 5.42], [7.77, 8.78, 9.69], [10.62, 2.05, 3.03], [3.04, 10.56, 8.1], [1.49, 2.74, 2.6], [3.86, 6.67, 2.18], [1.8, 4.55, 6.97], [8.42, 6.91, 5.03], [1.15, 9.29, 4.36], [0.93, 0.58, 4.4], [3.48, 10.36, 0.41], [2.34, 8.33, 6.63], [0.85, 3.14, 5.14], [1.99, 8.45, 1.29], [0.94, 10.33, 10.98], [10.21, 8.71, 10.73], [6.81, 0.85, 2.76], [0.94, 2.07, 9.32], [10.94, 5.91, 0.01], [8.7, 4.53, 11.28], [5.29, 8.64, 6.96], [10.59, 4.12, 9.51], [8.28, 0.49, 5.57], [10.72, 4.41, 2.17], [6.05, 4.39, 0.25], [4.24, 2.92, 10.1], [9.72, 9.81, 6.47], [4.68, 8.04, 11.03], [5.22, 11.2, 6.89], [5.54, 1.88, 0.81], [3.22, 1.57, 6.73], [5.64, 10.07, 9.05], [7.77, 0.06, 10.03], [6.95, 2.54, 10.04], [3.11, 8.35, 9.14], [9.58, 1.83, 10.06], [7.35, 10.09, 7.34], [10.12, 6.9, 2.3], [0.47, 5.65, 5.07], [8.08, 1.65, 7.9], [0.0, 2.65, 0.33], [0.89, 10.3, 7.07], [7.47, 9.42, 4.85], [10.46, 10.63, 8.96], [7.72, 5.6, 2.11], [2.84, 4.67, 4.69], [7.88, 8.18, 2.76], [8.27, 7.36, 0.39], [9.24, 6.49, 9.5], [10.32, 10.27, 3.32], [3.44, 8.12, 4.3], [4.39, 6.21, 9.18], [10.44, 0.96, 6.95], [9.09, 2.99, 5.77], [5.86, 7.33, 4.05], [1.38, 6.01, 1.88], [2.75, 6.56, 11.02], [6.21, 10.04, 0.21], [0.79, 8.67, 8.94]], "P": [[5.81, 9.9, 7.49], [1.54, 4.66, 5.48], [6.2, 2.09, 2.22], [3.76, 7.28, 9.98]], "Si": [[11.27, 9.61, 9.92], [11.14, 5.85, 1.6], [7.41, 7.86, 4.32], [0.69, 2.09, 3.94], [4.79, 9.4, 0.63], [9.84, 5.23, 10.37], [8.24, 10.27, 5.98], [8.98, 1.65, 6.55], [0.01, 2.96, 1.87], [2.53, 6.95, 1.26], [2.52, 9.1, 5.19], [8.9, 7.85, 10.35], [10.74, 10.75, 7.35], [8.52, 6.99, 1.92], [1.93, 10.02, 0.88], [3.56, 0.06, 6.76], [6.9, 10.08, 10.08], [0.49, 10.56, 3.53], [4.56, 7.78, 3.21], [2.0, 9.25, 7.97], [8.1, 1.55, 9.5], [11.01, 2.59, 10.06], [7.48, 4.43, 1.01], [5.59, 2.96, 10.85]]}}, "density": {"method": "The volume that VASP's r²SCAN+rVV10 gave after the learned potential's quench.", "known_error": "It was 4% from the measured density (root mean square) in 45 oxide glasses and dense films.", "g_per_cm3": 2.32}, "thermal_conductivity": {"method": "Calculated by the harmonic theory of Allen and Feldman, in r²SCAN+rVV10 without spin, by our plane-wave PAW DFT code. That relaxed the cell's atoms again at its volume, to 0.003 eV/Å, and found its force constants by perturbation theory, at 500 eV and Γ. They were interpolated to 4×4×4 wavevectors, with the long-ranged forces of the Born charges. A mode's diffusivity sums its couplings to the others by the heat flux, and we gave that sum's delta function a Gaussian's standard deviation of 1.4 meV, which is four spacings of the lower half of the modes. The modes have Bose–Einstein statistics, and the structure is frozen at every temperature. Anharmonicity, the long free paths of sound waves, any electrons' heat and a film's interfaces are left out.", "known_error": "It usually reads low, and it failed its check on films. For about 55 bulk oxide glasses at room temperature, it gave a median 0.8 of the measured value, and 0.65 to 1.1 for eight in ten. About a quarter of those were measured as diffusivities, which we multiplied by our own heat capacities. For 19 oxide and nitride films the median was 0.8 too, but that range was 0.5 to 1.6, and it predicted the changes between one laboratory's films no better than assuming none. In–Zn and In–Ga–Zn oxides read 0.45 to 0.75, and no oxide of Hf or Zr could be checked. Other temperatures are nearly unchecked, and the cold values can be much lower still, as Si₃N₄'s was at 100 K.", "at_300_k_w_per_m_k": 0.695, "along_x_y_and_z_at_300_k_w_per_m_k": [0.766, 0.575, 0.745], "by_temperature_w_per_m_k": {"100 K": 0.385, "150 K": 0.508, "200 K": 0.591, "250 K": 0.65, "300 K": 0.695, "400 K": 0.758, "500 K": 0.798, "600 K": 0.825}}, "dielectric_response": {"method": "Perturbation theory in r²SCAN+rVV10 by our DFT code, on a shifted 2×2×2 mesh, with the ions' part from the harmonic modes at Γ. One soft mode can dominate that part in a cell.", "known_error": "These weren't themselves checked against measurements. In 356 oxide cells both constants were a median 2% above those of a method in VASP, whose static constant erred by about 25% against measured oxides. That one was 1.6 to 1.8 times too high for five of nine films with much La or Zr, and only 0.4 to 0.6 of the four highest measured constants, those of Nb₂O₅, SrTa₂O₆, LaLuO₃ and a bismuth borate.", "electronic_dielectric_constant": 2.18, "static_dielectric_constant": 5.18, "mean_born_charges_e": {"Na": 1.1, "O": -1.56, "P": 3.18, "Si": 3.1}}, "run_times": ["r²SCAN+rVV10 relaxation, perturbation theory with a field and Allen–Feldman sums in our DFT code (101 atoms): 396 s on 16 vCPUs (AMD EPYC)."]}